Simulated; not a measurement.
{"formula": "Cu4TiSe4", "space_group": "I-42m", "property": "Bader charges", "method": {"name": "r²SCAN, with Bader's analysis of the density", "program": "our DFT code", "known_error": "In our tests on over 100 crystals, our DFT code's and VASP's mean charges of an element differed by 0.01 e in the median, and by about 0.3 e at most, in perchlorates, where our DFT code's match a calculation with all the electrons."}, "notes": ["Sites are numbered by element in the order of the structure's list, and are given only where an element's atoms differ by 0.05 e or more.", "A Bader charge is not an oxidation state: in a salt it's usually smaller, and in an alloy it also counts how the atoms share the space.", "Our own script averages the atoms' charges, and gives any maximum of the density on a bond between two like atoms of a non-metal or metalloid to those atoms.", "The remaining notes are on the crystal's structure and ground state.", "r²SCAN puts Cu's and Ag's filled d levels too high, so such a compound's gap is typically 0.6 to 1.1 eV too narrow, and can close."], "values": {"mean_charges_e": {"Cu": 0.38, "Ti": 1.55, "Se": -0.77}, "charges_of_unlike_sites_e": {"Cu1": 0.34, "Cu2": 0.42}, "mean_basin_volumes_Å3": {"Cu": 14.9, "Ti": 10.2, "Se": 26.9}}, "structure": {"cell": {"a": 5.627, "c": 11.209}, "sites": [["Cu", "4c", 0, 0.5, 0], ["Cu", "4e", 0, 0, 0.2472], ["Ti", "2a", 0, 0, 0], ["Se", "8i", 0.2506, 0.2506, 0.375]], "relaxed_in": "r²SCAN", "starting_structure": "a calculated one, made by putting other elements into a structure from the Materials Project or the Crystallography Open Database and relaxing it with the learned potential PET-OMat"}, "ground_state": {"method": "r²SCAN", "program": "our DFT code", "energy_above_hull_meV_per_atom": 0, "magnetic_order": "none"}, "run_times": {"this_property": ["Our DFT code, r²SCAN single point with Bader charges (9 atoms, 245 k-points): 38 s on 4 vCPUs (AMD EPYC)."]}}